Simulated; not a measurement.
{"formula": "Ni3P2", "space_group": "C2/m", "property": "band gap", "method": {"name": "HSE06, without phonons or spin–orbit coupling", "program": "dft", "known_error": "In our tests HSE06 closed several narrow gaps, of up to 0.3 eV, and an optical one of 0.75 eV. A zero can also be false where the real crystal has a lower symmetry."}, "values": {"band_gap_eV": 0.0}, "structure": {"cell": {"a": 7.399, "b": 3.484, "c": 4.537, "beta": 91.31}, "sites": [["Ni", "2a", 0, 0, 0], ["Ni", "4i", 0.2909, 0, 0.732], ["P", "4i", 0.4012, 0, 0.2724]], "relaxed_in": "r²SCAN", "starting_structure": "a calculated one from the Alexandria database"}, "ground_state": {"method": "r²SCAN", "program": "dft", "energy_above_hull_meV_per_atom": 73, "band_gap_eV": 0.0, "magnetic_order": "none"}, "run_times": {"this_property": ["HSE06 single point with band energies (5 atoms, 288 k-points, bands at 7 k-points): 84 s on 16 vCPUs (AMD EPYC)."]}}